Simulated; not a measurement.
{"formula": "ZnInGaO4", "space_group": "Cmcm", "property": "vacancy", "of": {"defect": "O vacancy", "site": ["O", "8f", 0, 0.2367, 0.5119], "charge": 0}, "method": {"name": "r²SCAN supercell, relaxed in a fixed cell", "program": "dft", "known_error": "In 25 pure metals the vacancy's energy was 0.3 eV from the measured one on average and up to 1.1 eV off, and O's in twelve oxides 0.8 eV and up to 1.9; no alloy or metallic compound was checked, and of magnetic compounds only two oxides, whose O vacancies were 0.3 and 0.9 eV too high."}, "notes": ["It is in a supercell of 112 atoms that repeats every 11.6 Å.", "In the compound the chemical potential of O is at most its element's, and wherever it is lower, the vacancy costs less by as much.", "Only the neutral defect was calculated, though in a crystal with a gap a charged one may cost less.", "An element's sites are numbered in the order in which the structure lists them.", "The remaining notes are on the crystal's structure and ground state.", "The gap of an oxide of Zn, Cd, In or tetravalent Sn in r²SCAN is often half the real one."], "caution": "The crystal's structure or ground state is in some doubt; see the notes after the results.", "structure": {"cell": {"a": 5.797, "b": 8.96, "c": 6.419}, "sites": [["Zn", "4c", 0, 0.3383, 0.25], ["In", "4a", 0, 0, 0], ["Ga", "4c", 0, 0.6536, 0.25], ["O", "8f", 0, 0.2367, 0.5119], ["O", "8g", 0.2389, 0.5086, 0.25]], "relaxed_in": "r²SCAN", "starting_structure": "a calculated one from the Alexandria database"}, "values": {"formation_energy_with_its_atom_put_in_its_element_eV": 4.17, "the_same_with_no_atom_moved_eV": 4.51, "element_as": "O₂ molecules", "change_of_net_moment_muB": 0.0}, "ground_state": {"method": "r²SCAN", "program": "dft", "energy_above_hull_meV_per_atom": 62, "magnetic_order": "none"}, "notes_on_the_results": {"notes": ["Of the sites that DFT relaxed, the cheapest is O1.", "Relaxing moves the nearest atoms: 1 Ga by 0.26 Å inwards; 1 Zn by 0.22 Å inwards; 1 In by under 0.01 Å. The only distance that shortens by 0.4 Å or more, to under 3.6 Å, is Ga–Zn, from 3.21 to 2.72 Å.", "The crystal's gap in r²SCAN is 1.59 eV, and the vacancy leaves 2.0 electrons in it, about 0.5 eV above the valence band.", "A learned potential (PET-OMat) gave DFT its first guesses, and found no other low minimum by pushing the atoms around this vacancy. Also relaxed: O2, 0.58 eV higher (its largest move is Ga's 0.25 Å and its highest filled level lies about 0.7 eV above the valence band).", "The remaining notes are on the crystal's structure and ground state.", "Another structure of this formula, one from the Materials Project in space group R3m, lies 40 meV per atom below the crystal."]}, "run_times": {"this_property": ["The learned potential PET-OMat, relaxations of a supercell with a vacancy (111 atoms, 2 defect positions): 69 s on 16 vCPUs (AMD EPYC).", "r²SCAN relaxation in a fixed cell, 3 runs (8 k-points): from 37 s (112 atoms, 5 steps) to 71 s (111 atoms, 8 steps) on 16 vCPUs (AMD EPYC), summing to 2.5 min.", "r²SCAN single point, 7 runs (111 atoms): from 26 s (8 k-points) to 77 s (8 k-points, spin-polarised) on 16 vCPUs (AMD EPYC), summing to 6.1 min.", "r²SCAN single point, 2 runs (14 atoms): 9 s (64 k-points) and 12 s (128 k-points) on 4 vCPUs (AMD EPYC).", "Together these used 2.6 vCPU-hours.", "Its runs, timed or not, include those on the perfect crystal, but not any shared ones behind its element's energy."]}}